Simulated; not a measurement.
{"formula": "TaNi9Al2", "space_group": "P4/mmm", "property": "optical response and colour of a metal", "method": {"name": "r²SCAN", "program": "dft", "known_error": "In our tests on 21 metals, its reflectance near 633 nm missed the measured one by 4 percentage points in the median, but by 19 to 28 in copper, TiN and AuAl₂, and in an earlier test by 38 in VN."}, "notes": ["The spectrum is that of independent particles, without local fields or spin–orbit coupling. The free electrons' damping isn't calculated, but taken as 0.1 eV. The transitions between bands are smeared by 0.1 eV, and their lifetimes, which would smooth peaks and dips, are left out.", "A reflectance is a flat surface's at normal incidence, and the colour is that of its mirror reflection in daylight. They and ε are means over polarisations. The film is free-standing and has that mean ε, and the sunlight is AM1.5G. The sphere is far smaller than the wavelength, and a value for a range is a mean over photon energy.", "These are the figures of the magnetic order that is given, and can change much with that order. The plasma energy and colour can be far off if the moments are false.", "The lowest plasmon is taken as the first energy at which ε₁ rises through zero with an ε₂ under 2, or under 5 if that zero is sharp. The strongest peak of energy loss can lie far higher. Over 8 eV ε₁ often grazes zero, so the plasmon can be many eV wide, and another zero could have counted. Its energy hasn't been tested against measurement."], "caution": "The crystal's structure or ground state is in some doubt; see the notes after the results.", "structure": {"cell": {"a": 3.579, "c": 10.576}, "sites": [["Ta", "1a", 0, 0, 0], ["Ni", "1c", 0.5, 0.5, 0], ["Ni", "2e", 0, 0.5, 0.5], ["Ni", "2h", 0.5, 0.5, 0.3365], ["Ni", "4i", 0, 0.5, 0.1715], ["Al", "2g", 0, 0, 0.339]], "relaxed_in": "r²SCAN", "starting_structure": "a calculated one from the Materials Project"}, "values": {"unscreened_plasma_energy_of_free_electrons_eV": 2.52, "least_unscreened_plasma_energy_over_polarisations_eV": 2.15, "polarisation_of_plasmon_and_onset": "across c", "lowest_plasmon_eV": 18.37, "interband_onset_eV": null, "reflectance_percent": {"450 nm": 58, "550 nm": 62, "633 nm": 67, "650 nm": 68}, "permittivity_at_633_nm": {"ε1": -10, "ε2": 29}, "interband_ε2": {"0.5 eV": 26, "0.75 eV": 40, "1 eV": 47, "1.25 eV": 59, "1.5 eV": 62, "2 eV": 27, "3 eV": 16, "5 eV": 7.8}, "plasmonic_quality_−ε1/ε2_at_633_nm": 0.36, "colour_CIELAB": {"L*": 83, "a*": 2, "b*": 4, "C*": 4}, "sunlight_absorbed_by_an_opaque_piece_percent": 36, "daylight_through_a_10_nm_film_percent": 17, "width_of_hyperbolic_range_eV": 0.0, "absorption_of_a_small_sphere_in_water_um2_per_um3": {"400 to 700 nm": 13, "700 to 1350 nm": 2.3}, "mean_interband_ε2_from_800_to_2500_nm": 48}, "ground_state": {"method": "r²SCAN", "program": "dft", "energy_above_hull_meV_per_atom": 0, "magnetic_order": "ferromagnetic", "kind_of_order_is_decided_in_this_method": false}, "notes_on_the_results": {"notes": ["The free electrons' plasma energy is 2.52 eV (2.7 across c and 2.1 along c). The plasmon is given for light polarised across c, where the crystal conducts best. That polarisation's ε₁ first rises through zero at 0.34 eV, but with an ε₂ of 36 that is too damped to count as a plasmon. The lowest zero that is sharp, or has little loss, is the plasmon at 18.37 eV.", "Up to 8 eV, the mean ε₂ of the transitions between bands has a local peak of 63 at 1.4 eV. For light polarised across c, the ε₂ of the transitions between bands is already over 1 at 0.3 eV, the lowest energy that is looked at, so no onset is given. A clear window, in which it stays under 1 just above the plasmon, is looked for only where the plasmon lies under 5 eV.", "The absorption of a small sphere of it in water has no strong, clear peak between 0.5 and 5 eV, but rises to 66 μm² per μm³ by 5 eV. The sphere's plasmon needs ε₁ near −3.5 and a small ε₂.", "The remaining notes are on the crystal's structure and ground state.", "The magnetic order is undecided, since the lowest states are too close to rank with confidence. DFT often gives a metal weak moments that the real one lacks, so this one's may not be real."]}, "run_times": {"this_property": ["r²SCAN single point with independent-particle optics (12 atoms, 784 k-points, 196-point k-mesh for the optics, 188 bands, k·p interpolation between the k-points, spin-polarised): 75 s on 16 vCPUs (AMD EPYC)."]}}